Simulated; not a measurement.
{"formula": "Pb3FeF9·H2O", "space_group": "P-1", "property": "refractive index and optical absorption", "method": {"name": "r²SCAN+U by independent particles, moved to HSE06's gap, without excitons, local fields, phonons or spin–orbit coupling", "program": "dft", "known_error": "We have no test on magnets, and in our tests on 54 other crystals with direct gaps over 1.2 eV, it missed the refractive index measured below the gap by 3% on average."}, "notes": ["In a magnet one shift for all transitions is crude, and those within an ion's own shell, which colour many such crystals, are missing. If p, d or f levels of Pb form a band edge, spin–orbit coupling mixes them, which can brighten a weak or forbidden transition, though not one that parity forbids, and can shrink the spread between polarisations.", "The onsets share the error of HSE06's gap. In our tests on 44 magnetic insulators of 3d metals, HSE06 missed the measured gap, mostly an edge of absorption, by 0.7 eV on average, and was usually too wide.", "The remaining notes are on the crystal's structure and ground state.", "In our tests on five chlorides and bromides, the gap in r²SCAN with a U was up to 1.5 eV too narrow. We have tested no fluoride, whose gap may be several eV too narrow.", "r²SCAN+U can choose the wrong magnetic order, or give one to a crystal that really has none."], "structure": {"cell": {"a": 5.738, "b": 5.906, "c": 12.831, "alpha": 98.15, "beta": 95.46, "gamma": 90.72}, "sites": [["Pb", "2i", 0.1959, 0.3894, 0.1385], ["Pb", "2i", 0.2103, 0.9913, 0.3865], ["Pb", "2i", 0.2984, 0.5488, 0.6166], ["Fe", "2i", 0.2895, 0.1123, 0.8115], ["O", "2i", 0.164, 0.7267, 0.0136], ["H", "2i", 0.1226, 0.8491, 0.0678], ["H", "2i", 0.3256, 0.7588, 1.0017], ["F", "2i", -0.0126, 0.7415, 0.4928], ["F", "2i", 0.0181, 0.0199, 0.1712], ["F", "2i", 0.1046, 0.3741, 0.7746], ["F", "2i", 0.2694, 0.3616, 0.3287], ["F", "2i", 0.2312, 0.9837, 0.6604], ["F", "2i", 0.353, 0.2338, 0.9567], ["F", "2i", 0.4427, 0.7315, 0.2302], ["F", "2i", 0.4378, 0.8292, 0.828], ["F", "2i", 0.4937, 0.7466, 0.491]], "relaxed_in": "r²SCAN+U (U = 2.5 eV on Fe)", "starting_structure": "a measured one from the Crystallography Open Database"}, "values": {"refractive_index_at_long_wavelengths": 1.75, "electronic_permittivity": 3.06, "refractive_index_at_589_nm": 1.78, "refractive_index_at_589_nm_by_polarisation": {"at 6° from c": 1.77, "at 13° from a": 1.78, "at 14° from b": 1.79}, "birefringence_at_long_wavelengths": 0.013, "birefringence_at_589_nm": 0.015, "abbe_number": 36, "onset_of_direct_absorption_at_1_per_μm_eV": 4.16, "onset_above_band_gap_eV": 0.04, "onset_of_direct_absorption_at_10_per_μm_eV": 6.25, "direct_absorption_at_589_nm_per_μm": 0, "efficiency_of_an_ideal_solar_cell_0.5_μm_thick_by_direct_absorption_percent": 0.0}, "ground_state": {"method": "r²SCAN+U", "program": "dft", "energy_above_hull_meV_per_atom": 0, "magnetic_order": "antiferromagnetic"}, "notes_on_the_results": {"notes": ["Every transition is moved up by 1.05 eV, which makes the least direct gap 4.15 eV, as in HSE06. The band gap in HSE06 is 4.12 eV, and without phonons nothing is absorbed between the two.", "The transition across r²SCAN+U's least direct gap is weak: its Kane energy 2|p|²/m is 0.04 eV, as a mean over polarisations. That is summed over the 4 transitions within about 0.03 eV of the lowest. The first transition at that point whose mean Kane energy is 1 eV or more lies 3.00 eV higher.", "Some polarisation reaches 1 per μm at 4.15 eV, and at 4.55 eV all of them do, a spread of 0.40 eV. The first polarisation lies at 30° from b and the last at 26° from a, 79° apart. In between, the strongest absorption falls back to 0.09 per μm, at 4.48 eV.", "Up to 11 eV, the mean ε₂, smoothed, has peaks of 0.51 at 5.6 eV, 4.7 at 7.4 eV and 5.3 at 8.9 eV."]}, "run_times": {"this_property": ["HSE06 single point with band energies (64 atoms, 8 k-points, bands at 5 k-points, spin-polarised): 3.9 min on 32 vCPUs (AMD EPYC).", "r²SCAN+U single point with independent-particle optics (64 atoms, 60 k-points, 205 empty bands, spin-polarised): 2.1 h on 32 vCPUs (AMD EPYC).", "r²SCAN+U single point with independent-particle optics (64 atoms, 60 k-points, 1 k-point for the optics, 118 empty bands, spin-polarised): 3.8 min on 16 vCPUs (AMD EPYC).", "Together these used 69 vCPU-hours."]}}